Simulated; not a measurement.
{"formula": "CdAl2Te4", "space_group": "I-4", "property": "shifts of the vibrations at Γ with pressure", "method": {"name": "harmonic modes at Γ, from force constants by displacements in r²SCAN+rVV10, in cells with 2% less and more volume, with the shape and atoms relaxed", "program": "The DFT code, with our own scripts for the modes and their slopes", "known_error": "In our tests on 14 insulators without moments, half of 62 measured slopes, all under 10 cm⁻¹ per GPa, were met within 0.4, and nine in ten within 1.1."}, "notes": ["A Grüneisen parameter is −d ln ν/d ln V, and a slope is that times the frequency over the bulk modulus, both at zero pressure and 0 K.", "In our tests, two codes' Grüneisen parameters differed by up to 0.15 for lines above 170 cm⁻¹, and mostly by up to 0.4 for those from 90 to 150, and none under 90 was compared. For a line near 90 cm⁻¹ that pressure softens fast, they were −5.9 and −4.4.", "Polar modes are taken at their transverse frequencies.", "The values leave out spin–orbit coupling.", "The remaining notes are on the crystal's structure and ground state.", "The gap in r²SCAN+rVV10 is typically 20 to 30% too narrow, by our tests.", "With spin–orbit coupling a gap in r²SCAN+rVV10 is usually too narrow, so it needn't be nearer the real one than the gap without."], "values": {"highest_mode_slope_cm-1_per_GPa": 9.6, "highest_mode_gruneisen_parameter": 0.95, "least_gruneisen_parameter_of_modes_from_50_cm-1": 0.0, "modes": [{"frequency_cm-1": 53, "symmetry": "E", "allowed_in": "Raman and infrared", "gruneisen_parameter": 0.2, "slope_cm-1_per_GPa": 0.3, "kinetic_energy_and_motion": "Te 66%, Cd 31%"}, {"frequency_cm-1": 67, "symmetry": "B", "allowed_in": "Raman and infrared", "gruneisen_parameter": 0.7, "slope_cm-1_per_GPa": 1.3, "kinetic_energy_and_motion": "Te 47%, Cd 45%"}, {"frequency_cm-1": 86, "symmetry": "E", "allowed_in": "Raman and infrared", "gruneisen_parameter": 0.0, "slope_cm-1_per_GPa": 0.0, "kinetic_energy_and_motion": "Te 84%"}, {"frequency_cm-1": 96, "symmetry": "B", "allowed_in": "Raman and infrared", "gruneisen_parameter": 0.2, "slope_cm-1_per_GPa": 0.6, "kinetic_energy_and_motion": "Te 92%"}, {"frequency_cm-1": 102, "symmetry": "A", "allowed_in": "Raman", "gruneisen_parameter": 1.5, "slope_cm-1_per_GPa": 4.6, "kinetic_energy_and_motion": "Te 100%"}, {"frequency_cm-1": 131, "symmetry": "A", "allowed_in": "Raman", "gruneisen_parameter": 0.9, "slope_cm-1_per_GPa": 3.7, "kinetic_energy_and_motion": "Te 100%"}, {"frequency_cm-1": 141, "symmetry": "E", "allowed_in": "Raman and infrared", "gruneisen_parameter": 1.4, "slope_cm-1_per_GPa": 5.8, "kinetic_energy_and_motion": "Te 51%, Cd 48%"}, {"frequency_cm-1": 146, "symmetry": "A", "allowed_in": "Raman", "gruneisen_parameter": 0.7, "slope_cm-1_per_GPa": 3.0, "kinetic_energy_and_motion": "Te 100%"}, {"frequency_cm-1": 155, "symmetry": "B", "allowed_in": "Raman and infrared", "gruneisen_parameter": 1.4, "slope_cm-1_per_GPa": 6.4, "kinetic_energy_and_motion": "Te 62%, Cd 37%"}, {"frequency_cm-1": 265, "symmetry": "B", "allowed_in": "Raman and infrared", "gruneisen_parameter": 0.43, "slope_cm-1_per_GPa": 3.4, "kinetic_energy_and_motion": "Al 84%, Te 16%; stretches Al–Te"}, {"frequency_cm-1": 289, "symmetry": "E", "allowed_in": "Raman and infrared", "gruneisen_parameter": 0.85, "slope_cm-1_per_GPa": 7.5, "kinetic_energy_and_motion": "Al 86%; stretches Al–Te"}, {"frequency_cm-1": 321, "symmetry": "E", "allowed_in": "Raman and infrared", "gruneisen_parameter": 0.64, "slope_cm-1_per_GPa": 6.2, "kinetic_energy_and_motion": "Al 91%; stretches Al–Te"}, {"frequency_cm-1": 331, "symmetry": "B", "allowed_in": "Raman and infrared", "gruneisen_parameter": 0.95, "slope_cm-1_per_GPa": 9.6, "kinetic_energy_and_motion": "Al 91%; stretches Al–Te"}], "bulk_modulus_GPa": 33, "percent_change_of_axes_for_1_percent_of_volume": {"a": 0.38, "c": 0.24}}, "structure": {"cell": {"a": 6.193, "c": 11.782}, "sites": [["Cd", "2a", 0, 0, 0], ["Al", "2b", 0, 0, 0.5], ["Al", "2c", 0, 0.5, 0.25], ["Te", "8g", 0.2261, 0.2455, 0.6378]], "relaxed_in": "r²SCAN+rVV10", "starting_structure": "a calculated one from the Materials Project"}, "ground_state": {"method": "r²SCAN+rVV10", "program": "dft", "energy_above_hull_meV_per_atom": 0, "magnetic_order": "none"}, "notes_on_the_results": {"notes": ["A separate calculation of its harmonic spectrum, by frozen waves, found no imaginary mode at its own wavevectors."]}, "run_times": {"this_property": ["r²SCAN+rVV10 relaxation in a fixed cell, 5 runs (7 atoms, 200 k-points): from 12 s to 17 s (both of those: 3 steps) on 16 vCPUs (AMD EPYC), summing to 72 s.", "r²SCAN+rVV10 finite-difference Γ-point phonons with their ground state, 3 runs (7 atoms, 75 k-points): 55 to 86 s each on 16 vCPUs (Intel Xeon), summing to 3.3 min.", "Together these used 72 vCPU-minutes."]}}